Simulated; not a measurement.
{"step": "AlH(CH3)2* → AlH(CH3)* + CH3*", "covered_by": "CH3*, 10 in the cell, or 6.8 a nm²", "face": "θ-CuAl₂(001)", "about": "Part of a network of reactions for the thermal atomic layer deposition of CuAl2 on itself. The slab was cut from the crystal at rev-vdW-DF2's lattice (a = 6.044, c = 4.870 Å), and is 7.1 Å thick, with its lowest 55% of atoms held and Al outermost. In rev-vdW-DF2 it had the lowest surface energy of 29 endings of 9 low-index faces that aren't polar, each in its smallest cell, at chemical potentials midway between those of the film's equilibria with its two neighbouring solids. In rev-vdW-DF2's tests of this slab with Cl, CO and an adatom, a finer k-mesh than the energies' moved an energy of adsorption by up to 0.07 eV (5.8%), a wider cell (where the site was the same) by 0.02 eV (1.8%), and more held layers by 0.10 eV (8.0%), where the percentages are of those energies' mean size. The film is taken to be this form of the crystal, though it may grow in another, or be amorphous.", "method": "Plane-wave PAW DFT in our DFT code. rev-vdW-DF2 made the structures and vibrations, from starts that learned potentials proposed, and r²SCAN+rVV10, optB88-vdW and RPBE are single points on those structures. optB88-vdW is close kin to rev-vdW-DF2, so their agreement shows little. RPBE has no dispersion, so it binds large fragments too weakly, to the slab and to each other. A star marks what is adsorbed. Energies are electronic, with no zero-point energy unless they say so. PET-MAD ran with D3 dispersion. The slab is Al64Cu24, with its lowest 48 atoms held, in a cell of 1.46 nm² by 25 Å, with a dipole correction. Its k-mesh is 3×3 for structures and 3×3 for energies, which are extrapolated from a Gaussian smearing of 0.2 eV. Each energy had a search for lower electronic states. rev-vdW-DF2's also tested for a magnet, and the other methods have spin only where it found one. In a bond or a structure the slab's atoms are marked (s) and the layer's (l), and z is from the slab's highest atom under the layer alone. Atoms count as bonded within 1.22 times the sum of their covalent radii plus 0.1 Å, and hollows of different stacking aren't told apart. Wavenumbers are with the slab held still, so by the reduced mass the stretch of a bond to one of its atoms is too low, by up to about half where that atom is much the lighter. The layer is held still too, so the stretch of a heavy atom's bond to one of its light atoms can be several times too low. The layer's copies are spectators, and whatever the equation names is added to them. Every structure has that same count, which stay whole on the slab but are arranged anew, and its energy is taken against the layer alone, as its own search arranged it, which needn't be the lowest way. What is added can squeeze the spectators into the rest of a small cell, which can cost more than on a wide face at this coverage. Only a metal atom that is added, bare or in a complex, may bond to spectators, and not if one of its ligands is their like. Any other bond to one counts as another species, and so as another step. Whether such a layer would form, or last at a process's temperature, isn't tested here. Each reactant and product is at its lowest found, in a cell of its own with the whole layer. But AlH(CH3)2* was sought by landing the free molecule, so a lower form may lie behind a barrier. A path may pass through such a form, and the values still count from the given one.", "the_layer_alone_in_rev-vdW-DF2": {"copies_by_their_bonds": {"C to 1 Al": 10}, "it_rebuilds_the_face": "It moves atoms of the slab by up to about 0.9 Å."}, "search": "The learned potential PET-MAD began 18 scans and 40 guesses with the bonds half made, tried tops in 80 further arrangements of the spectators, and refined the lowest. DFT tried 2 of its lowest paths, and a lower one may exist. Moves between sites, of the spectators too, are taken to be faster than the step.", "known_errors": ["Against 15 barriers of small molecules on Ru, Rh, Ir and NiAl, derived from measurements (three are those of functionals that match molecular beams, one of them RPBE), the mean absolute error was 0.41 eV (46% of the mean size) in rev-vdW-DF2, 0.50 (55%) in r²SCAN+rVV10, 0.35 (39%) in optB88-vdW and 0.16 (18%) in RPBE. On average rev-vdW-DF2 put the 7 from the gas 0.56 eV (77%) too low, the 5 splittings on the surface 0.29 eV (31%) too low and the 3 recombinations 0.28 eV (22%) too high. In rev-vdW-DF2, 29 differences between them of over 0.2 eV (0.87 on average) were 58% off, and 86% had the right sign. So rev-vdW-DF2 missed our pass mark (0.2 eV and 25%, with differences under 50% off and 85% right in sign). RPBE met it. Trends between faces are barely tested. No measured case had a halogen, a precursor or a large ligand, or was on Mo or a silicide.", "In all 26 whole reactions that were checked against tabulated enthalpies (of metal halides, carbonyls and RuO₄), all four methods put the way from the gaseous precursor to the film too far uphill, by a mean 1.6 to 1.9 eV a molecule (47% to 57% of the mean size). Their spread doesn't show this error, and how it's shared among the steps is unknown.", "That check is of clean faces. Among spectators only two values were checked, water's binding among O on Ru and CO's barrier to burning among O on Rh (with 0.44 of a layer, against the measured 0.5), and the mean absolute error was 0.18 eV (20% of the mean size) in rev-vdW-DF2, 0.33 (37%) in r²SCAN+rVV10, 0.18 (21%) in optB88-vdW and 0.27 (30%) in RPBE. These are too few for a pass.", "A lower arrangement may exist. A fragment that is no step's reactant has seldom had such a start.", "Of 161 random states and tops on covered faces, a search twice as long from another seed found one lower by over 0.1 eV for 29 (18%), by 1.12 eV at most, and only a higher one for 25. It found one for 1 of the 2 that had none.", "In 14 random cases with no spin in the narrower cells, VASP's r²SCAN+rVV10 gave the saddles' heights over their two ends within 0.008 eV of this program's on average (1.0% of their mean size), and 0.04 eV at worst."], "outcome": "The top is a saddle that was converged on DFT's forces, with a negative curvature along its mode. DFT relaxations from its two sides gave the structures before and after it. Those could stop at 0.05 eV/Å, so either may be a shelf and no true minimum.", "top_above_the_reactants_eV": {"covered": {"rev-vdW-DF2": 0.55, "r²SCAN+rVV10": 0.43, "optB88-vdW": 0.61, "RPBE": 0.63, "range": "0.20 eV, 36% of their mean size (0.18 eV without RPBE)"}, "clean": {"rev-vdW-DF2": 0.17, "r²SCAN+rVV10": 0.1, "optB88-vdW": 0.22, "RPBE": 0.28}}, "top_above_the_free_molecule_eV": {"covered": {"rev-vdW-DF2": -0.29, "r²SCAN+rVV10": -0.76, "optB88-vdW": -0.21, "RPBE": 1.2, "range": "1.96 eV, 319% of their mean size (0.55 eV without RPBE)", "signs": "differ, but only by RPBE's"}, "clean": {"rev-vdW-DF2": -1.36, "r²SCAN+rVV10": -1.61, "optB88-vdW": -1.34, "RPBE": -0.69}}, "top_above_the_products_eV": {"covered": {"rev-vdW-DF2": 0.36, "r²SCAN+rVV10": 0.19, "optB88-vdW": 0.39, "RPBE": 0.36, "range": "0.20 eV, 62% of their mean size (0.20 eV without RPBE)"}, "clean": {"rev-vdW-DF2": 0.24, "r²SCAN+rVV10": 0.07, "optB88-vdW": 0.37, "RPBE": 0.47}}, "reaction_energy_eV": {"covered": {"rev-vdW-DF2": 0.19, "r²SCAN+rVV10": 0.24, "optB88-vdW": 0.22, "RPBE": 0.27, "range": "0.08 eV, 35% of their mean size (0.05 eV without RPBE)", "signs": "agree"}, "clean": {"rev-vdW-DF2": -0.07, "r²SCAN+rVV10": 0.03, "optB88-vdW": -0.15, "RPBE": -0.19}}, "rise_of_the_top_from_the_clean_face_eV": {"rev-vdW-DF2": 1.07, "r²SCAN+rVV10": 0.85, "optB88-vdW": 1.13, "RPBE": 1.89, "range": "1.04 eV, 84% of their mean size (0.28 eV without RPBE)", "signs": "agree"}, "entrance": "PET-MAD pressed the molecule through the layer onto the slab and lifted it off in several ways, and DFT relaxed only the highest point of the lowest one or two, with the height of its centre held and springs that keep its bonds from stretching far, which can raise it. A point whose layer then moved by over 0.8 Å is passed over, so the easiest way in may be lower. It lay 5.1 Å from the slab, and at -0.13 eV against the free molecule in rev-vdW-DF2. So no clear barrier over the gas was seen, but the potential may hide one further in. The layer moved by up to 0.4 Å in that relaxation, so a point further in may lie higher.", "rates": {"about": "By transition-state theory, at kT/h over the highest in free energy of the top and the two sides, with no tunnelling, diffusion or count of equivalent paths. Where two fragments meet, a constant is per site, and is to be multiplied by both coverages. The adsorbate's atoms vibrate harmonically on a rigid slab, with imaginary modes and those under 50 cm⁻¹ raised to that, which understates the entropy of what is loosely bound. They leave out the layer's own vibrations and the entropy of its arrangements.", "°C": [200, 300, 400], "forward": {"rev-vdW-DF2_zero_point_change_to_the_top_eV": 0.0, "rev-vdW-DF2_prefactor_over_the_top_at_300_°C_per_s": "3.5e+12", "log10_rate_constant_per_s": {"rev-vdW-DF2": [6.7, 7.7, 8.4], "r²SCAN+rVV10": [7.9, 8.7, 9.3], "optB88-vdW": [6.0, 7.1, 8.0], "RPBE": [5.9, 7.0, 7.9], "range": [2.0, 1.7, 1.4], "range_without_RPBE": [1.9, 1.6, 1.3]}}, "backward": {"rev-vdW-DF2_zero_point_change_to_the_top_eV": -0.01, "rev-vdW-DF2_prefactor_over_the_top_at_300_°C_per_s": "5.1e+12", "log10_rate_constant_per_s": {"rev-vdW-DF2": [9.0, 9.7, 10.1], "r²SCAN+rVV10": [10.8, 11.1, 11.4], "optB88-vdW": [8.6, 9.4, 9.9], "RPBE": [9.0, 9.6, 10.1], "range": [2.2, 1.7, 1.5], "range_without_RPBE": [2.2, 1.7, 1.5]}}, "from_the_gas": {"about": "Of an ideal gas that is trapped at every collision, and then either leaves or takes this step, on 15 sites a nm². It assumes a free way to where the path begins, which may be a ready hole in the layer, so the real chance may be orders of magnitude lower.", "collisions_per_site_and_s_at_10_Pa": [11000.0, 9600.0, 8900.0], "log10_chance_per_collision_if_the_way_in_is_free": {"rev-vdW-DF2": [-3.9, -4.2, -4.4], "r²SCAN+rVV10": [0.0, -0.3, -0.9], "optB88-vdW": [-4.7, -4.9, -5.0], "RPBE": [-19.7, -17.3, -15.5], "range": [19.7, 17.0, 14.6], "range_without_RPBE": [4.7, 4.6, 4.1]}}}, "in_rev-vdW-DF2": {"apart": {"AlH(CH3)2*": "Al to 3 Al; C to 1 Al; H to 1 Al", "AlH(CH3)*": "Al to 4 Al and 1 Cu; H to 1 Al", "CH3*": "C to 1 Al"}, "along_the_path": {"before": {"eV_against_the_top_on_the_structures_mesh": -0.38, "parting_Al1–C2_Å": 2.08, "bonded": "Al to 3 Al; C to 1 Al; H to 1 Al"}, "top": {"eV_against_the_top_on_the_structures_mesh": 0.0, "parting_Al1–C2_Å": 3.3, "bonded": "Al to 2 Al; C to 1 Al; H to 1 Al"}, "after": {"eV_against_the_top_on_the_structures_mesh": -0.02, "parting_Al1–C2_Å": 3.67, "bonded": "Al to 2 Al and 1 Cu; C to 1 Al; H to 1 Al"}}, "at_the_top": {"bonds_to_the_slab_Å": {"Al1–Al(s)": [2.5, 2.77], "C2–Al(s)": [2.01], "H10–Al(s)": [1.75]}, "own_bonds_Å": {"Al1–C6": 1.96, "Al1–H10": 1.68}, "bader_charge_e": "not given, as its basins were doubtful", "work_function_eV": {"the_layer_alone": 4.59, "with_it": 4.38}, "wavenumbers_cm-1": "17 87 121 131 158 169 178 212 234 447 509 601 614 633 645 663 1154 1167 1217 1387 1393 1397 1403 1553 2931 2943 3001 3019 3023 3040", "to_the_nearest_spectators_Å": ["H10–H(l) 2.24", "H5–H(l) 2.39", "H5–H(l) 2.80"], "structure_Å": "Al1 0.00 0.00 1.34; C2 1.20 3.02 1.93; H3 0.24 2.80 2.42; H4 1.96 2.35 2.36; H5 1.47 4.05 2.21; C6 -0.37 -0.19 3.26; H7 -0.07 -1.17 3.64; H8 -1.43 -0.02 3.51; H9 0.23 0.58 3.77; H10 1.67 0.05 1.15; Al(s) -1.02 0.94 -0.75; Al(s) 2.03 -0.34 -0.52; Al(s) 1.09 2.85 -0.07; H(l) 3.53 0.53 2.30; H(l) 3.83 3.91 2.56; H(l) 0.52 6.61 1.59"}}, "notes": ["In RPBE the reactant lies above the free molecule at this structure, so barriers and rates from that state mean little there."], "doubts": ["Some of these results are doubtful; see the notes after them."], "notes_on_the_results": {"doubts": ["AlH(CH3)2*, with the layer, moves an atom of the slab by about 0.89 Å, so it doesn't simply lie on the face as that was cut.", "AlH(CH3)*, with the layer, moves an atom of the slab by about 0.8 Å, so it doesn't simply lie on the face as that was cut.", "CH3*, with the layer, moves an atom of the slab by about 0.9 Å, so it doesn't simply lie on the face as that was cut.", "On a rigid slab the saddle has no imaginary mode, so its lowest one is left out of the rates.", "The top, with the layer, moves an atom of the slab by about 0.88 Å, so it doesn't simply lie on the face as that was cut."]}, "run_times": ["a search for a fragment's layers with the learned potential PET-MAD (168 atoms): 4,429 s on 16 vCPUs (AMD EPYC).", "anneals by molecular dynamics, and relaxations with a learned potential, and not DFT (128 atoms): 102 s on one shared H100.", "relaxations with a learned potential, and not DFT (128 atoms): 1 s on one shared H100.", "rev-vdW-DF2 relaxation of a slab in our DFT code, 5 runs (128 atoms): 74 to 733 s each on 16 vCPUs (AMD EPYC, Intel Xeon).", "rev-vdW-DF2 single point on a slab in our DFT code, with a search for lower electronic states, 4 runs (128 to 138 atoms): 90 to 476 s each on 16 vCPUs (AMD EPYC, Intel Xeon).", "a search for a fragment's poses with the learned potential PET-MAD (98 atoms): 1,267 s on 16 vCPUs (AMD EPYC).", "a search for a step's saddles with the learned potential PET-MAD, 2 runs (98 to 138 atoms): 1,240 to 3,835 s each on 16 vCPUs (AMD EPYC, Intel Xeon).", "a search for a fragment's poses among spectators with the learned potential PET-MAD (138 atoms): 1,148 s on 16 vCPUs (AMD EPYC).", "rev-vdW-DF2 search for a saddle and its ends in our DFT code, with the learned potential PET-MAD choosing the steps (138 atoms): 1,889 s on 16 vCPUs (Intel Xeon).", "r²SCAN+rVV10 single point on a slab in our DFT code, with a search for lower electronic states, 2 runs (128 to 138 atoms): 355 to 405 s each on 16 vCPUs (Intel Xeon).", "optB88-vdW single point on a slab in our DFT code, with a search for lower electronic states, 2 runs (128 to 138 atoms): 42 to 194 s each on 16 vCPUs (Intel Xeon).", "RPBE single point on a slab in our DFT code, with a search for lower electronic states, 2 runs (128 to 138 atoms): 36 to 181 s each on 16 vCPUs (AMD EPYC, Intel Xeon).", "rev-vdW-DF2 force constants of an adsorbate by finite differences in our DFT code, 2 runs (138 atoms): 762 to 874 s each on 16 vCPUs (AMD EPYC)."]}